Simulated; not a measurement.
{"formula": "La3SnTe2", "space_group": "Immm", "property": "electron–phonon coupling and superconductivity", "method": {"name": "Harmonic phonons and their coupling to the electrons by linear response in PBEsol, with spin–orbit coupling, and then the isotropic Eliashberg equations, with an assumed μ* of 0.13, the conventional value (arXiv:cond-mat/9604124), which we take at the phonons' root mean square energy", "program": "dft", "known_error": "In our tests on 11 heavy superconductors it gave 0.4 to 3.4 times the measured transition temperatures, and typically 0.8 times."}, "notes": ["The mesh of phonons stands for a supercell 14 Å wide. The electrons' smearing of 0.4 eV, with which the phonons were calculated, can hide a weak charge-density wave. For the sums over the Fermi surface, the phonons and their coupling were interpolated onto a much denser mesh.", "A transition temperature of zero means that none was found down to 0.1 K.", "It's in PBEsol since we don't run r²SCAN's linear response with spin–orbit coupling."], "caution": "Some of these results are doubtful; see the notes after them.", "values": {"electron_phonon_coupling_lambda": 0.2, "lambda_by_the_element_that_moves": {"La": 0.1, "Sn": 0.04, "Te": 0.07}, "three_lowest_branches_share_of_lambda_percent": 16, "most_strongly_coupled_share_of_the_zone_that_gives_half_of_lambda_percent": 44, "superconducting_temperature_K": 0.0, "superconducting_temperature_at_other_mu_star_K": {"0.10": 0, "0.16": 0}, "superconducting_temperature_anisotropic_K": 0.0, "sommerfeld_coefficient_with_phonon_enhancement_mJ_per_K2_per_mol_of_formula_units": 6.8, "states_of_both_spins_at_fermi_level_per_eV_per_atom": 0.4, "plasma_energy_eV": 3.1, "root_mean_square_fermi_speed_1e6_m_per_s": 0.55, "coupling_weighted_logarithmic_mean_phonon_energy_meV": 12, "coupling_weighted_root_mean_square_phonon_energy_meV": 13, "lambda_times_mean_square_phonon_energy_meV2": 37, "phonon_energy_below_which_half_of_lambda_lies_meV": 14, "highest_phonon_energy_meV": 18}, "structure": {"cell": {"a": 4.619, "b": 6.492, "c": 13.804}, "sites": [["La", "2a", 0, 0, 0], ["La", "4i", 0, 0, 0.3389], ["Sn", "2d", 0.5, 0, 0.5], ["Te", "4j", 0.5, 0, 0.168]], "relaxed_in": "r²SCAN+rVV10", "starting_structure": "a calculated one from the Alexandria database"}, "ground_state": {"method": "r²SCAN+rVV10", "program": "dft", "energy_above_hull_meV_per_atom": 0, "magnetic_order": "none"}, "notes_on_the_results": {"notes": ["The values aren't for the structure given, but for the one to which it relaxes again in PBEsol without dispersion forces or spin–orbit coupling, where its volume is 3.6% smaller.", "With an eighth of the points on the mesh for the Fermi surface, λ comes out 2% lower. The full mesh's density of states is within 3% of the converged one. The phonons' own mesh wasn't refined. The phonons were calculated directly at none of the wavevectors that would double the primitive cell, so an instability there could be missed."]}, "run_times": {"this_property": ["PBEsol single point, 2 runs (6 atoms): 8 s (48 k-points) and 20 s (480 k-points) on 4 vCPUs (Intel Xeon).", "PBEsol relaxation (6 atoms, 192 k-points, 5 steps): 25 s on 4 vCPUs (Intel Xeon).", "PBEsol+SOC DFPT electron–phonon coupling with its ground state, Boltzmann resistivity and Eliashberg equations (6 atoms, 72 k-points, 9-point q-mesh, 1,944-point fine k- and q-mesh): 3.2 h on 60 vCPUs (Intel Xeon).", "Together these used 194 vCPU-hours."]}}